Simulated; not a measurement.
{"formula": "LaAsS3", "space_group": "Pna2_1", "property": "surface energy and band edges", "of": {"face": "(1 0 0)", "termination": "S (out of AsS), with As (out of AsS) at 0.56 Å, La at 1.08 Å, S at 1.52 Å, S at 1.76 Å, S at 2.49 Å, S at 2.73 Å, La at 3.17 Å, AsS at 3.72 Å, AsS at 4.28 Å and La at 4.84 Å beneath it as cut"}, "method": {"name": "r²SCAN on a slab, with HSE06 for the band edges that are marked so", "program": "dft", "known_error": "In our tests on ten faces, ionisation energies were on average 0.4 eV off in HSE06 and 0.8 in r²SCAN, and up to 1.1 and 1.7 too low (MgO), and seven faces' affinities 0.3 and 0.4 eV off on average, and up to 0.9 and 1.2; the surface energy is untested."}, "notes": ["The cut isn't flat, but goes round some atoms.", "The cut breaks 9.4 La–S (2.94 to 3.02 Å) bonds per nm², for the two new faces together.", "The slab is bare and stoichiometric. A learned potential (PET-OMat) chose its cut and starting positions, from which r²SCAN relaxed it, with its middle held. A reconstruction may have been missed.", "The remaining notes are on the crystal's structure and ground state.", "The gap in r²SCAN is typically 20 to 30% too narrow, by our tests."], "caution": "The crystal's structure or ground state is in some doubt; see the notes after the results.", "values": {"surface_energy_J_per_m2": 0.48, "ionisation_energy_eV": 5.01, "electron_affinity_eV": 3.62, "ionisation_energy_hse06_eV": 5.22, "electron_affinity_hse06_eV": 3.43, "gap_at_face_eV": 1.39, "tensile_surface_stress_averaged_over_directions_N_per_m": 0.7, "outer_atoms_move_out_from_slab_middle_A": {"S": 0.05}}, "structure": {"cell": {"a": 7.515, "b": 6.637, "c": 9.602}, "sites": [["La", "4a", 0.1109, 0.0406, 0], ["As", "4a", 0.0415, 0.5381, 0.2138], ["S", "4a", 0.0327, 0.3591, 0.4955], ["S", "4a", 0.1695, 0.8214, 0.3019], ["S", "4a", 0.2017, 0.8502, 0.6826]], "relaxed_in": "r²SCAN", "starting_structure": "a calculated one from the Alexandria database", "slab": {"atoms": 60, "thickness_A": 22.5, "surface_cell": {"a": 6.64, "b": 9.6, "gamma": 90.0}}}, "ground_state": {"method": "r²SCAN", "program": "dft", "energy_above_hull_meV_per_atom": 39, "magnetic_order": "none"}, "notes_on_the_results": {"notes": ["Another cut of this face gives 0.51 J/m².", "The remaining notes are on the crystal's structure and ground state.", "Another structure of this formula, one built by analogy with a form of LaAsO₃, in space group P2_1/m, lies 33 meV per atom below the crystal."]}, "run_times": {"this_property": ["The learned potential PET-OMat, first guess at the structure, which DFT may not use (20 atoms): 13 s on 4 vCPUs (AMD EPYC).", "The learned potential PET-OMat, screening and relaxations of candidate slabs, 4 runs (at most 128 atoms): from 72 s (1 face) to 9.0 min (14 faces) on 16 vCPUs (AMD EPYC), summing to 14 min.", "r²SCAN single point, 22 runs: from 13 s (40 atoms, 6 k-points, cell with vacuum) to 9.0 min (120 atoms, 25 k-points, cell with vacuum) on 16 vCPUs (AMD EPYC), summing to 29 min.", "r²SCAN single point, 8 runs: from 21 s (20 atoms, 36 k-points) to 36 s (40 atoms, 4 k-points, cell with vacuum) on 4 vCPUs (AMD EPYC), summing to 4.0 min.", "r²SCAN single point (120 atoms, 40 k-points, cell with vacuum): 4.1 min on 32 vCPUs (AMD EPYC).", "r²SCAN relaxation in a fixed cell, 10 runs (cell with vacuum): from 29 s (40 atoms, 6 k-points, 7 steps) to 5.1 min (120 atoms, 4 k-points, 9 steps) on 16 vCPUs (AMD EPYC), summing to 15 min.", "r²SCAN single point with band energies, 5 runs (cell with vacuum): from 84 s (60 atoms, 12 k-points, bands at 14 k-points) to 7.7 min (120 atoms, 9 k-points, bands at 14 k-points) on 16 vCPUs (AMD EPYC), summing to 14 min.", "r²SCAN single point with band energies, 2 runs (20 atoms, bands at 1 k-point): 14 s (16 k-points) and 24 s (36 k-points) on 4 vCPUs (AMD EPYC).", "HSE06 single point with band energies (20 atoms, 36 k-points, bands at 1 k-point): 25 s on 32 vCPUs (AMD EPYC).", "HSE06 single point, 5 runs (cell with vacuum): from 53 s (40 atoms, 4 k-points) to 7.9 min (80 atoms, 4 k-points) on 16 vCPUs (AMD EPYC), summing to 13 min.", "Together these used 25 vCPU-hours.", "These runs were for 7 cuts of its faces together."]}}